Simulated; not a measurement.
{"formula": "BeO", "space_group": "P6_3mc", "property": "a dopant's or impurity's charge states, levels and formation energy", "of": {"defect": "Ru on Be's site"}, "series": ["Guests on Be's site in BeO (P6_3mc)", "Ru on Be's site in different crystals"], "results": {"r²SCAN": {"method": {"name": "r²SCAN supercell at one k-point, searched from several starting structures in PBEsol, corrected for its size, and set against HSE06's band edges, with the energies of the states that are stable or nearly so from a larger supercell of 224 atoms", "program": "VASP 6.6.1 for the supercells and the alignment of the band edges, and our DFT code for the host's permittivities, gap in HSE06 and competing phases, with our own scripts for the search, the relaxations and the size correction", "known_error": "As it's run here, against 33 measured levels of 4d and 5d metals on a site (21 in Si or Ge), this method was 0.18 eV off on average, or 14% of the gap (35% at worst), and mostly too high, where guessing mid-gap is 26% off. Any that it didn't find in the gap (5) count as at its edge. That passed our mark. The tests of the method as it's run here weren't blind: the calculation, and our rules for which values count, were refined after results on those cases had been seen, though nothing was fitted to them. Formation energies were checked only for 8 interstitial 3d metals in Si, and were 0.43 eV (16%) from measured ones on average, and mostly too low.", "formation_energies": "They are VASP's, all lowered by 0.14 eV, which is our DFT code's difference from it on single points at a charge of 0, each with its own elements. That is because VASP's PAW files here are lighter."}, "values": {"host_band_gap_in_HSE06_eV": 9.56, "stable_charges": [3, 2, 1, 0, -1, -2, -3, -4], "further_charges_may_be_stable": true, "transition_levels": [{"charges": "+3/+2", "above_valence_band_eV": 0.57, "below_conduction_band_eV": 8.99}, {"charges": "+2/+1", "above_valence_band_eV": 2.6, "below_conduction_band_eV": 6.96}, {"charges": "+1/0", "above_valence_band_eV": 4.01, "below_conduction_band_eV": 5.56}, {"charges": "0/-1", "above_valence_band_eV": 5.71, "below_conduction_band_eV": 3.86}, {"charges": "-1/-2", "above_valence_band_eV": 7.75, "below_conduction_band_eV": 1.82}, {"charges": "-2/-3", "above_valence_band_eV": 8.15, "below_conduction_band_eV": 1.42}, {"charges": "-3/-4", "above_valence_band_eV": 8.84, "below_conduction_band_eV": 0.73}], "formation_energy_with_fermi_level_at_valence_band_top_eV": {"+3": -1.73, "+2": -1.16, "+1": 1.45, "0": 5.45, "-1": 11.16, "-2": 18.91, "-3": 27.05, "-4": 35.88}, "formation_energy_with_fermi_level_in_mid_gap_eV": 5.45, "growth_for_these_energies": {"favours_the_defect": "most", "chemical_potentials_from_elements_at_0_K_eV": {"Ru": 0.0, "Be": -4.16}, "in_equilibrium_with": ["elemental Ru", "solid RuO₂ from the Materials Project"]}, "unpaired_electrons": {"+3": 1, "+2": 0, "+1": 1, "0": 2, "-1": 3, "-2": 2, "-3": 1, "-4": 0}, "capture_of_a_carrier": {"charge_before": 1, "captures": "electron", "zero_phonon_line_eV": 5.56, "relaxation_energy_eV": 1.2, "mean_phonon_energy_meV": 104, "huang_rhys_factor": 11.5, "classical_barrier_to_nonradiative_capture_eV": 3.93, "emission_peak_if_radiative_eV": 4.35, "emission_width_at_300_K_eV": 0.85}}, "bader_charges": {"method": "Bader's partition of r²SCAN's density in our DFT code, on VASP's structures and spins, in units of e. They are usually much smaller than formal charges.", "by_the_cell's_charge": {"+3": {"atom_that_it_replaces": 1.76, "nearest_neighbours": [{"element": "O", "count": 5, "mean_charge": -1.32, "in_the_perfect_crystal": -1.76}]}, "+2": {"guest": 1.7, "atom_that_it_replaces": 1.76, "nearest_neighbours": [{"element": "O", "count": 4, "mean_charge": -1.37, "in_the_perfect_crystal": -1.76}]}, "+1": {"guest": 1.4, "atom_that_it_replaces": 1.76, "nearest_neighbours": [{"element": "O", "count": 5, "mean_charge": -1.53, "in_the_perfect_crystal": -1.76}]}, "0": {"guest": 1.04, "atom_that_it_replaces": 1.76, "nearest_neighbours": [{"element": "O", "count": 5, "mean_charge": -1.61, "in_the_perfect_crystal": -1.76}]}, "−1": {"guest": 0.6, "atom_that_it_replaces": 1.76, "nearest_neighbours": [{"element": "O", "count": 4, "mean_charge": -1.67, "in_the_perfect_crystal": -1.76}]}, "−2": {"guest": 0.0, "atom_that_it_replaces": 1.76, "nearest_neighbours": [{"element": "O", "count": 4, "mean_charge": -1.71, "in_the_perfect_crystal": -1.76}]}, "−3": {"guest": -0.81, "atom_that_it_replaces": 1.76, "nearest_neighbours": [{"element": "Be", "count": 4, "mean_charge": 1.73, "in_the_perfect_crystal": 1.76}, {"element": "O", "count": 4, "mean_charge": -1.69, "in_the_perfect_crystal": -1.76}]}, "−4": {"guest": -1.57, "atom_that_it_replaces": 1.76, "nearest_neighbours": [{"element": "Be", "count": 4, "mean_charge": 1.7, "in_the_perfect_crystal": 1.76}, {"element": "O", "count": 4, "mean_charge": -1.68, "in_the_perfect_crystal": -1.76}]}}}, "second_code": {"method": "Our DFT code repeated the stable states in r²SCAN as single points on VASP's structures and spins, with its own PAW files and its own energies of the elements. It then searched each for a lower electronic state, with the spin free and the atoms held. The structures, the band edges, any change in a larger supercell and any hydrogen-like estimate are taken from the first calculation, so those aren't checked.", "levels_above_valence_band": {"(+3/+2)": {"VASP_eV": 0.57, "dft_eV": 0.61, "difference_as_percent_of_the_gap": 0.3}, "(+2/+1)": {"VASP_eV": 2.6, "dft_eV": 2.62, "difference_as_percent_of_the_gap": 0.2}, "(+1/0)": {"VASP_eV": 4.01, "dft_eV": 4.02, "difference_as_percent_of_the_gap": 0.1}, "(0/−1)": {"VASP_eV": 5.71, "dft_eV": 5.66, "difference_as_percent_of_the_gap": -0.5}, "(−1/−2)": {"VASP_eV": 7.75, "dft_eV": 7.72, "difference_as_percent_of_the_gap": -0.2}, "(−2/−3)": {"VASP_eV": 8.15, "dft_eV": 8.15, "difference_as_percent_of_the_gap": 0.1}, "(−3/−4)": {"VASP_eV": 8.84, "dft_eV": 8.82, "difference_as_percent_of_the_gap": -0.2}}, "formation_energy_from_the_elements_in_mid_gap": {"VASP_eV": 9.75, "dft_eV": 9.61, "difference_as_percent": -1.4}, "search_by_charge": {"+3": "It found no state more than 0.05 eV lower.", "+2": "It found no state more than 0.05 eV lower.", "+1": "It found no state more than 0.05 eV lower.", "0": "It found no state more than 0.05 eV lower.", "−1": "It found no state more than 0.05 eV lower.", "−2": "It found no state more than 0.05 eV lower.", "−3": "It found no state more than 0.05 eV lower.", "−4": "It found no state more than 0.05 eV lower."}}, "g0w0": {"method": "Our DFT code ran G₀W₀ from r²SCAN, without spin–orbit coupling, on the host's own cell, with a k-mesh of 5×5×3, and on the defect's closed shells, with the supercell's 104 sites and one k-point. A closed shell's quasiparticle gives the level with the atoms held, and our own code corrects that for the cell's size, taking its charge as a point. VASP's energy of the relaxation that follows is added where an electron leaves, and subtracted where one arrives. A level that takes several electrons at once is the mean of its steps. These levels weren't converged in the cell's size or checked against measurements, and a d or f level can depend strongly on the functional from which G₀W₀ starts.", "host's_gap_eV": 11.27, "levels": {"(+3/+2)": {"r²SCAN's_level_as_percent_of_HSE06's_gap": 6, "G₀W₀'s_level_above_its_valence_band_eV": 1.18, "as_percent_of_its_gap": 10, "steps": [{"from_charge": 2, "to_charge": 3, "G₀W₀'s_level_with_the_atoms_held_eV": 0.14, "r²SCAN's_relaxation_energy_eV": 0.92, "change_in_a_larger_supercell_eV": 0.12}]}, "(+2/+1)": {"r²SCAN's_level_as_percent_of_HSE06's_gap": 27, "G₀W₀'s_level_above_its_valence_band_eV": 3.19, "as_percent_of_its_gap": 28, "steps": [{"from_charge": 2, "to_charge": 1, "G₀W₀'s_level_with_the_atoms_held_eV": 4.45, "r²SCAN's_relaxation_energy_eV": 1.28, "change_in_a_larger_supercell_eV": 0.02}]}, "(−3/−4)": {"r²SCAN's_level_as_percent_of_HSE06's_gap": 92, "G₀W₀'s_level_above_its_valence_band_eV": 9.78, "as_percent_of_its_gap": 87, "steps": [{"from_charge": -4, "to_charge": -3, "G₀W₀'s_level_with_the_atoms_held_eV": 7.91, "change_in_a_larger_supercell_eV": 0.22}]}}}}, "HSE06": {"method": {"name": "HSE06 supercell at one k-point, with the atoms relaxed from where r²SCAN left them after a search in PBEsol, and also from where the other hybrid did, and corrected for its size, with r²SCAN's changes of energy in a larger supercell of 224 atoms", "program": "Our DFT code, after the semilocal runs in VASP 6.6.1, with our own scripts for the search, the relaxations and the size correction", "known_error": "As it's run here, against 33 measured levels of 4d and 5d metals on a site (21 in Si or Ge), this method was 0.12 eV off on average, or 10% of the gap (32% at worst), and mostly too high, where guessing mid-gap is 26% off. Any that it didn't find in the gap (6) count as at its edge. That passed our mark. The tests of the method as it's run here weren't blind: the calculation, and our rules for which values count, were refined after results on those cases had been seen, though nothing was fitted to them."}, "values": {"host_band_gap_eV": 9.56, "stable_charges": [3, 2, 1, 0, -1, -2, -3, -4], "further_charges_may_be_stable": true, "transition_levels": [{"charges": "+3/+2", "above_valence_band_eV": 0.22, "below_conduction_band_eV": 9.35}, {"charges": "+2/+1", "above_valence_band_eV": 2.38, "below_conduction_band_eV": 7.18}, {"charges": "+1/0", "above_valence_band_eV": 3.77, "below_conduction_band_eV": 5.79}, {"charges": "0/-1", "above_valence_band_eV": 5.58, "below_conduction_band_eV": 3.99}, {"charges": "-1/-2", "above_valence_band_eV": 7.72, "below_conduction_band_eV": 1.85}, {"charges": "-2/-3", "above_valence_band_eV": 8.01, "below_conduction_band_eV": 1.56}, {"charges": "-3/-4", "above_valence_band_eV": 8.7, "below_conduction_band_eV": 0.87}], "capture_of_a_carrier": {"charge_before": -1, "captures": "hole", "zero_phonon_line_eV": 5.58, "relaxation_energy_eV": 1.49, "mean_phonon_energy_meV": 82, "huang_rhys_factor": 18.1, "classical_barrier_to_nonradiative_capture_eV": 2.79, "emission_peak_if_radiative_eV": 4.08, "emission_width_at_300_K_eV": 0.86}}}, "DD-RSH-CAM": {"method": {"name": "DD-RSH-CAM supercell at one k-point, with the atoms relaxed from where r²SCAN left them after a search in PBEsol, and also from where the other hybrid did, and corrected for its size, with r²SCAN's changes of energy in a larger supercell of 224 atoms", "program": "Our DFT code, after the semilocal runs in VASP 6.6.1, with our own scripts for the search, the relaxations and the size correction", "known_error": "As it's run here, against 31 measured levels of 4d and 5d metals on a site (21 in Si or Ge), this method was 0.17 eV off on average, or 13% of the gap (32% at worst), and mostly too high, where guessing mid-gap is 25% off. Any that it didn't find in the gap (6) count as at its edge. That passed our mark. It gave no value for 2 more. The tests of the method as it's run here weren't blind: the calculation, and our rules for which values count, were refined after results on those cases had been seen, though nothing was fitted to them."}, "values": {"host_band_gap_eV": 11.66, "stable_charges": [3, 2, 1, 0, -1, -2, -3, -4], "further_charges_may_be_stable": true, "transition_levels": [{"charges": "+3/+2", "above_valence_band_eV": 1.27, "below_conduction_band_eV": 10.4}, {"charges": "+2/+1", "above_valence_band_eV": 3.53, "below_conduction_band_eV": 8.13}, {"charges": "+1/0", "above_valence_band_eV": 4.98, "below_conduction_band_eV": 6.69}, {"charges": "0/-1", "above_valence_band_eV": 6.81, "below_conduction_band_eV": 4.86}, {"charges": "-1/-2", "above_valence_band_eV": 9.56, "below_conduction_band_eV": 2.11}, {"charges": "-2/-3", "above_valence_band_eV": 9.75, "below_conduction_band_eV": 1.91}, {"charges": "-3/-4", "above_valence_band_eV": 10.22, "below_conduction_band_eV": 1.44}], "capture_of_a_carrier": {"charge_before": 1, "captures": "electron", "zero_phonon_line_eV": 6.69, "relaxation_energy_eV": 1.37, "mean_phonon_energy_meV": 107, "huang_rhys_factor": 12.9, "classical_barrier_to_nonradiative_capture_eV": 5.14, "emission_peak_if_radiative_eV": 5.31, "emission_width_at_300_K_eV": 0.92}}}}, "formation_energy_from_the_elements_in_mid_gap": {"about": "The guest comes from its element at 0 K, and any atom that it replaces returns to its own, so no compound limits their chemical potentials. The Fermi level is in the middle of HSE06's gap, and each method has its own lowest charge there. The elements have r²SCAN's structures and magnetic orders in each method, but for weak moments and moves worth under 0.05 eV, and any change that r²SCAN found in a larger supercell is added in each. Unless it's noted otherwise, the r²SCAN and rev-vdW-DF2 values are VASP's, shifted by our DFT code's difference from it on single points in r²SCAN. The HSE06 value comes from the same code and supercells as its levels, with no dispersion forces. The rev-vdW-DF2 value comes from single points in VASP on r²SCAN's structures and spins, at each charge within 0.5 eV of the lowest in r²SCAN. HSE06's and rev-vdW-DF2's formation energies haven't been checked against measurements. HSE06's value rests on elemental Ru, and a hybrid is poorly suited to a metal with partly filled d bands.", "r²SCAN": {"program": "VASP, shifted towards our DFT code", "charge": 0, "energy_eV": 9.61}, "HSE06": {"program": "our DFT code", "charge": 0, "energy_eV": 8.85, "by_charge_with_fermi_level_at_valence_band_top_eV": {"+3": 2.48, "+2": 2.7, "+1": 5.08, "0": 8.85, "−1": 14.42, "−2": 22.14, "−3": 30.15, "−4": 38.85}}, "rev-vdW-DF2": {"program": "VASP, shifted towards our DFT code", "charge": 0, "energy_eV": 9.97}, "agreement": {"on_the_sign": "they agree", "spread_eV": 1.12, "spread_as_percent_of_the_mean_size": 12}}, "explaining_quantities": {"about": "These are for the first supercell, and the charges that came out stable, except those whose energy is only an estimate. Each functional relaxes from the last one's structure, and stops once it's predicted to gain under 8 meV more (16 in r²SCAN, after its first step), so distances may be a few hundredths of an Å off its own minimum, or still the last one's. One k-point can split bonds that should be equal, by as much as 6% for a soft centre in a narrow gap, and so a splitting of that size doesn't show a real distortion. A guest's move off its site may be false too. Orbitals are Kohn–Sham ones at the supercell's one k-point, which misses the band edges, and count from that functional's own valence-band top with no correction for the cell's charge, so they aren't transition levels. The nearest atoms needn't all be bonded.", "host_band_edges_on_r²SCAN's_structure_with_the_mean_potentials_aligned": {"r²SCAN": {"valence_band_top_eV": 0.0, "conduction_band_bottom_eV": 8.57}, "HSE06": {"valence_band_top_eV": -0.89, "conduction_band_bottom_eV": 8.67}}, "host_static_permittivity_in_r²SCAN_principal_values": [6.7, 6.7, 7.5], "r²SCAN": {"moments_and_shares": "within VASP's atomic spheres", "nearest_atoms_of_the_replaced_atom_Å": {"O": [1.64, 1.64, 1.64]}, "by_charge": {"+3": {"nearest_atoms_Å": {"O": [1.77, 1.83, 1.83, 2.14]}, "guest_off_its_site_Å": 0.29, "largest_move_of_a_host_atom_Å": 0.3, "the_cell's_moment_μB": 1, "moment_on_the_guest_μB": 0.69, "highest_filled_orbital": {"eV": 0.26, "percent_on_the_guest": 62}, "lowest_empty_orbital": {"eV": 0.86, "percent_on_the_guest": 68}}, "+2": {"nearest_atoms_Å": {"O": [1.84, 1.85, 1.85, 1.99, 2.26]}, "guest_off_its_site_Å": 0.25, "largest_move_of_a_host_atom_Å": 0.27, "the_cell's_moment_μB": 0, "highest_filled_orbital": {"eV": 0.9, "percent_on_the_guest": 71}, "lowest_empty_orbital": {"eV": 2.74, "percent_on_the_guest": 68}}, "+1": {"nearest_atoms_Å": {"O": [1.92, 1.92, 1.94, 2.02, 2.26]}, "guest_off_its_site_Å": 0.3, "largest_move_of_a_host_atom_Å": 0.42, "the_cell's_moment_μB": 1, "moment_on_the_guest_μB": 0.74, "highest_filled_orbital": {"eV": 2.35, "percent_on_the_guest": 67}, "lowest_empty_orbital": {"eV": 3.57, "percent_on_the_guest": 71}}, "0": {"nearest_atoms_Å": {"O": [2.0, 2.0, 2.04, 2.29]}, "guest_off_its_site_Å": 0.27, "largest_move_of_a_host_atom_Å": 0.43, "the_cell's_moment_μB": 2, "moment_on_the_guest_μB": 1.55, "highest_filled_orbital": {"eV": 3.41, "percent_on_the_guest": 73}, "lowest_empty_orbital": {"eV": 5.1, "percent_on_the_guest": 73}}, "-1": {"nearest_atoms_Å": {"O": [2.06, 2.08, 2.08, 2.09]}, "guest_off_its_site_Å": 0.04, "largest_move_of_a_host_atom_Å": 0.45, "the_cell's_moment_μB": 3, "moment_on_the_guest_μB": 2.38, "highest_filled_orbital": {"eV": 4.5, "percent_on_the_guest": 89}, "lowest_empty_orbital": {"eV": 6.61, "percent_on_the_guest": 83}}, "-2": {"nearest_atoms_Å": {"O": [2.0, 2.17, 2.17, 2.17], "Be": [2.46, 2.48, 2.48]}, "guest_off_its_site_Å": 0.36, "largest_move_of_a_host_atom_Å": 0.7, "the_cell's_moment_μB": 2, "moment_on_the_guest_μB": 1.59, "highest_filled_orbital": {"eV": 5.73, "percent_on_the_guest": 81}, "lowest_empty_orbital": {"eV": 7.16, "percent_on_the_guest": 82}}, "-3": {"nearest_atoms_Å": {"O": [2.07, 2.19, 2.22], "Be": [2.22, 2.23, 2.28, 2.32]}, "guest_off_its_site_Å": 0.26, "largest_move_of_a_host_atom_Å": 0.61, "the_cell's_moment_μB": 1, "moment_on_the_guest_μB": 0.91, "highest_filled_orbital": {"eV": 5.35, "percent_on_the_guest": 75}, "lowest_empty_orbital": {"eV": 6.76, "percent_on_the_guest": 83}}, "-4": {"nearest_atoms_Å": {"O": [2.14, 2.22, 2.26], "Be": [2.09, 2.11, 2.16, 2.19]}, "guest_off_its_site_Å": 0.55, "largest_move_of_a_host_atom_Å": 1.28, "the_cell's_moment_μB": 0, "highest_filled_orbital": {"eV": 5.09, "percent_on_the_guest": 74}, "lowest_empty_orbital": {"eV": 8.3, "percent_on_the_guest": 56}}}}, "HSE06": {"moments_and_shares": "Hirshfeld's and Voronoi's, in our DFT code", "nearest_atoms_of_the_replaced_atom_Å": {"O": [1.64, 1.64, 1.64]}, "by_charge": {"+3": {"nearest_atoms_Å": {"O": [1.75, 1.81, 1.81, 1.94, 2.08]}, "guest_off_its_site_Å": 0.3, "largest_move_of_a_host_atom_Å": 0.35, "the_cell's_moment_μB": 1, "moment_on_the_guest_μB": 0.69, "highest_filled_orbital": {"eV": -0.04, "percent_on_the_guest": 45}, "lowest_empty_orbital": {"eV": 2.17, "percent_on_the_guest": 61}}, "+2": {"nearest_atoms_Å": {"O": [1.83, 1.84, 1.84, 2.19]}, "guest_off_its_site_Å": 0.27, "largest_move_of_a_host_atom_Å": 0.26, "the_cell's_moment_μB": 0, "highest_filled_orbital": {"eV": 0.61, "percent_on_the_guest": 58}, "lowest_empty_orbital": {"eV": 4.14, "percent_on_the_guest": 56}}, "+1": {"nearest_atoms_Å": {"O": [1.91, 1.91, 1.92, 2.23]}, "guest_off_its_site_Å": 0.3, "largest_move_of_a_host_atom_Å": 0.4, "the_cell's_moment_μB": 1, "moment_on_the_guest_μB": 0.72, "highest_filled_orbital": {"eV": 2.27, "percent_on_the_guest": 55}, "lowest_empty_orbital": {"eV": 5.01, "percent_on_the_guest": 59}}, "0": {"nearest_atoms_Å": {"O": [2.0, 2.0, 2.0, 2.02, 2.26]}, "guest_off_its_site_Å": 0.28, "largest_move_of_a_host_atom_Å": 0.43, "the_cell's_moment_μB": 2, "moment_on_the_guest_μB": 1.49, "highest_filled_orbital": {"eV": 3.32, "percent_on_the_guest": 60}, "lowest_empty_orbital": {"eV": 6.77, "percent_on_the_guest": 63}}, "-1": {"nearest_atoms_Å": {"O": [2.06, 2.08, 2.08, 2.08]}, "guest_off_its_site_Å": 0.04, "largest_move_of_a_host_atom_Å": 0.45, "the_cell's_moment_μB": 3, "moment_on_the_guest_μB": 2.28, "highest_filled_orbital": {"eV": 4.42, "percent_on_the_guest": 77}, "lowest_empty_orbital": {"eV": 8.08, "percent_on_the_guest": 64}}, "-2": {"nearest_atoms_Å": {"O": [2.16, 2.16, 2.16], "Be": [2.45, 2.47, 2.47]}, "guest_off_its_site_Å": 0.37, "largest_move_of_a_host_atom_Å": 0.7, "the_cell's_moment_μB": 2, "moment_on_the_guest_μB": 1.5, "highest_filled_orbital": {"eV": 5.94, "percent_on_the_guest": 64}, "lowest_empty_orbital": {"eV": 8.61, "percent_on_the_guest": 58}}, "-3": {"nearest_atoms_Å": {"O": [2.0, 2.05, 2.2, 2.23], "Be": [2.19, 2.21, 2.23, 2.29]}, "guest_off_its_site_Å": 0.28, "largest_move_of_a_host_atom_Å": 0.59, "the_cell's_moment_μB": 1, "moment_on_the_guest_μB": 0.83, "highest_filled_orbital": {"eV": 5.44, "percent_on_the_guest": 56}, "lowest_empty_orbital": {"eV": 8.23, "percent_on_the_guest": 63}}, "-4": {"nearest_atoms_Å": {"O": [2.13, 2.23, 2.24], "Be": [2.07, 2.14, 2.17, 2.17]}, "guest_off_its_site_Å": 0.54, "largest_move_of_a_host_atom_Å": 1.28, "the_cell's_moment_μB": 0, "highest_filled_orbital": {"eV": 5.22, "percent_on_the_guest": 54}, "lowest_empty_orbital": {"eV": 9.6, "percent_on_the_guest": 36}}}}, "DD-RSH-CAM": {"moments_and_shares": "Hirshfeld's and Voronoi's, in our DFT code", "nearest_atoms_of_the_replaced_atom_Å": {"O": [1.64, 1.64, 1.64]}, "by_charge": {"+3": {"nearest_atoms_Å": {"O": [1.73, 1.79, 1.79, 1.94, 2.04]}, "guest_off_its_site_Å": 0.3, "largest_move_of_a_host_atom_Å": 0.4, "the_cell's_moment_μB": 1, "moment_on_the_guest_μB": 0.76, "highest_filled_orbital": {"eV": -0.21, "percent_on_the_guest": 34}, "lowest_empty_orbital": {"eV": 4.69, "percent_on_the_guest": 63}}, "+2": {"nearest_atoms_Å": {"O": [1.82, 1.82, 1.82, 2.12]}, "guest_off_its_site_Å": 0.25, "largest_move_of_a_host_atom_Å": 0.35, "the_cell's_moment_μB": 0, "highest_filled_orbital": {"eV": 0.41, "percent_on_the_guest": 54}, "lowest_empty_orbital": {"eV": 6.62, "percent_on_the_guest": 57}}, "+1": {"nearest_atoms_Å": {"O": [1.9, 1.91, 1.92, 2.19]}, "guest_off_its_site_Å": 0.29, "largest_move_of_a_host_atom_Å": 0.39, "the_cell's_moment_μB": 1, "moment_on_the_guest_μB": 0.75, "highest_filled_orbital": {"eV": 2.06, "percent_on_the_guest": 51}, "lowest_empty_orbital": {"eV": 7.46, "percent_on_the_guest": 60}}, "0": {"nearest_atoms_Å": {"O": [2.04, 2.27]}, "guest_off_its_site_Å": 0.25, "largest_move_of_a_host_atom_Å": 0.43, "the_cell's_moment_μB": 2, "moment_on_the_guest_μB": 1.56, "highest_filled_orbital": {"eV": 3.18, "percent_on_the_guest": 58}, "lowest_empty_orbital": {"eV": 9.2, "percent_on_the_guest": 64}}, "-1": {"nearest_atoms_Å": {"O": [2.06, 2.09, 2.09, 2.09]}, "guest_off_its_site_Å": 0.04, "largest_move_of_a_host_atom_Å": 0.45, "the_cell's_moment_μB": 3, "moment_on_the_guest_μB": 2.38, "highest_filled_orbital": {"eV": 4.64, "percent_on_the_guest": 78}, "lowest_empty_orbital": {"eV": 10.93, "percent_on_the_guest": 59}}, "-2": {"nearest_atoms_Å": {"O": [2.18, 2.18, 2.18]}, "guest_off_its_site_Å": 0.36, "largest_move_of_a_host_atom_Å": 0.68, "the_cell's_moment_μB": 2, "moment_on_the_guest_μB": 1.59, "highest_filled_orbital": {"eV": 6.58, "percent_on_the_guest": 65}, "lowest_empty_orbital": {"eV": 11.47, "percent_on_the_guest": 50}}, "-3": {"nearest_atoms_Å": {"O": [2.05, 2.2, 2.22], "Be": [2.18, 2.2, 2.21, 2.28]}, "guest_off_its_site_Å": 0.28, "largest_move_of_a_host_atom_Å": 0.59, "the_cell's_moment_μB": 1, "moment_on_the_guest_μB": 0.91, "highest_filled_orbital": {"eV": 5.97, "percent_on_the_guest": 54}, "lowest_empty_orbital": {"eV": 10.98, "percent_on_the_guest": 57}}, "-4": {"nearest_atoms_Å": {"O": [2.14, 2.24, 2.25], "Be": [2.05, 2.14, 2.15, 2.16]}, "guest_off_its_site_Å": 0.56, "largest_move_of_a_host_atom_Å": 1.31, "the_cell's_moment_μB": 0, "highest_filled_orbital": {"eV": 5.65, "percent_on_the_guest": 54}, "lowest_empty_orbital": {"eV": 12.04, "percent_on_the_guest": 26}}}}}, "structure": {"host": {"relaxed_in": "r²SCAN", "relaxed_by": "our DFT code", "cell": {"a": 2.691, "c": 4.371}, "sites": [["Be", "2b", "1/3", "2/3", 0], ["O", "2b", "1/3", "2/3", 0.3777]], "starting_structure": "a measured one from the Crystallography Open Database"}, "defect_in_r²SCAN": {"supercell_vectors_Å": [[6.727, 6.991, 0.0], [-2.691, 9.321, 0.0], [4.036, 2.33, 8.741]], "the_16_nearest_atoms_from_the_guest_by_charge_Å": {"+3": [["O", -1.51, -0.89, -0.27], ["O", 0.09, 1.8, -0.3], ["O", 1.6, -0.84, -0.3], ["O", 0.07, 0.03, 1.95], ["O", 0.05, 0.03, -2.14], ["Be", -1.38, -0.8, -2.12], ["Be", 1.52, -0.81, -2.04], ["Be", 0.07, 1.7, -2.05], ["Be", -2.82, 0.08, 0.35], ["Be", -1.33, -2.49, 0.35], ["Be", -1.39, 2.48, 0.34], ["Be", 1.45, -2.46, 0.34], ["Be", 1.54, 2.46, 0.34], ["Be", 2.91, 0.06, 0.34], ["Be", -1.36, -0.79, 2.52], ["Be", 0.06, 1.65, 2.51]], "+2": [["O", 0.01, 1.8, -0.36], ["O", 1.57, -0.91, -0.35], ["O", -1.57, -0.92, -0.35], ["O", 0.0, -0.01, 1.99], ["O", 0.0, -0.01, -2.26], ["Be", 0.01, 1.66, -2.05], ["Be", -1.45, -0.85, -2.05], ["Be", 1.45, -0.85, -2.05], ["Be", 1.44, 2.42, 0.29], ["Be", -1.42, 2.43, 0.29], ["Be", -2.82, 0.02, 0.29], ["Be", 2.83, 0.0, 0.29], ["Be", 1.4, -2.47, 0.29], ["Be", -1.4, -2.47, 0.29], ["Be", 0.0, 1.58, 2.47], ["Be", -1.38, -0.81, 2.48]], "+1": [["O", 1.65, -0.94, -0.31], ["O", 0.17, 1.89, -0.34], ["O", -1.57, -1.08, -0.34], ["O", 0.08, -0.05, 2.02], ["O", 0.08, -0.04, -2.26], ["Be", 0.12, 1.65, -1.97], ["Be", -1.37, -0.92, -1.98], ["Be", 1.52, -0.88, -1.96], ["Be", -2.71, -0.08, 0.3], ["Be", -1.26, 2.4, 0.3], ["Be", 1.53, 2.39, 0.3], ["Be", -1.32, -2.52, 0.31], ["Be", 1.46, -2.46, 0.3], ["Be", 2.87, -0.05, 0.3], ["Be", -1.27, -0.85, 2.49], ["Be", 0.1, 1.53, 2.48]], "0": [["O", 1.71, -0.99, -0.35], ["O", -1.71, -0.99, -0.35], ["O", 0.0, 1.97, -0.35], ["O", 0.0, 0.0, 2.04], ["O", 0.0, 0.0, -2.29], ["Be", -1.46, -0.84, -1.94], ["Be", 0.0, 1.69, -1.94], ["Be", 1.46, -0.84, -1.94], ["Be", 1.4, -2.4, 0.28], ["Be", 1.39, 2.41, 0.28], ["Be", -2.78, -0.01, 0.28], ["Be", 2.79, -0.02, 0.28], ["Be", -1.37, 2.43, 0.28], ["Be", -1.42, -2.4, 0.28], ["Be", 1.35, -0.79, 2.47], ["Be", -1.36, -0.78, 2.47]], "-1": [["O", -0.01, 0.0, 2.06], ["O", -0.01, 1.96, -0.71], ["O", 1.69, -0.98, -0.72], ["O", -1.7, -0.98, -0.71], ["Be", 1.35, -0.79, 2.21], ["Be", -0.01, 1.57, 2.22], ["Be", -1.37, -0.78, 2.22], ["O", 0.0, 0.0, -2.73], ["Be", 1.35, 2.38, -0.05], ["Be", 1.38, -2.36, -0.05], ["Be", 2.74, -0.03, -0.05], ["Be", -2.75, -0.02, -0.05], ["Be", -1.35, 2.4, -0.05], ["Be", -1.41, -2.36, -0.05], ["Be", -1.41, -0.81, -2.24], ["Be", 0.0, 1.62, -2.25]], "-2": [["O", -0.02, 0.01, 2.0], ["O", 1.61, -0.94, -1.1], ["O", -1.63, -0.93, -1.07], ["O", -0.02, 1.88, -1.08], ["Be", 1.37, -0.8, 1.88], ["Be", -1.4, -0.79, 1.89], ["Be", -0.01, 1.61, 1.89], ["Be", 2.64, -0.01, -0.37], ["Be", 1.32, -2.29, -0.37], ["Be", 1.31, 2.31, -0.38], ["Be", -1.36, -2.3, -0.37], ["Be", -1.33, 2.32, -0.37], ["Be", -2.68, -0.01, -0.38], ["O", 2.71, -0.01, 1.32], ["O", 1.35, -2.36, 1.32], ["O", 1.35, 2.36, 1.32]], "-3": [["O", 1.59, -0.89, -0.89], ["O", -0.31, 0.21, 2.04], ["O", -0.26, 2.06, -0.71], ["Be", -1.17, -1.88, 0.07], ["O", -1.94, -0.79, -0.73], ["Be", 2.22, 0.23, 0.04], ["Be", 1.08, -0.61, 1.91], ["Be", 1.03, -2.08, -0.01], ["Be", 1.1, 2.39, -0.03], ["Be", 1.21, -0.68, -2.34], ["O", -0.21, 0.14, -2.75], ["Be", -1.58, -0.64, 2.22], ["Be", -0.22, 1.73, 2.22], ["Be", -0.22, 1.74, -2.23], ["Be", -1.62, -0.67, -2.23], ["Be", -1.57, 2.52, -0.06]], "-4": [["O", 0.48, -1.34, -1.37], ["Be", 0.87, -0.61, 1.8], ["Be", 2.08, 0.32, 0.2], ["O", -0.53, 0.26, 2.06], ["Be", 0.78, -0.08, -2.01], ["Be", 0.72, -2.06, 0.06], ["O", -0.58, 2.08, -0.51], ["O", -2.1, -0.66, -0.52], ["Be", 0.83, 2.36, 0.14], ["Be", -1.8, -2.07, 0.13], ["Be", -0.53, 1.82, -2.05], ["Be", -1.86, -0.55, -2.07], ["O", -0.61, 0.35, -2.75], ["Be", -0.48, 1.76, 2.36], ["O", 2.32, 0.25, 1.86], ["O", 2.3, 1.87, -0.41]]}}}, "notes": {"on all the methods": ["Charges from +3 to −4 were calculated, in a supercell of 104 atoms whose images lie 9.7 Å apart. There, at one mean-value k-point, away from Γ, VASP relaxed 109 defect structures with PBEsol, and then, with r²SCAN, the best at each charge that the defect held. A relaxation stops, often at its first step in the second functional, once it is predicted to gain under 4 meV more in the first or 8 meV in the second (16 after its first step), and that gain is counted. One that runs out of steps may have up to 50 meV left. The size correction (after Kumagai and Oba) uses a static permittivity of 6.7 to 7.5 by axis. Of the structures in PBEsol, 56 began from random distortions, at charges of +3, +2, +1, 0, −1, −2, −3 and −4. Where PBEsol left other forms near the best there, the lowest few were relaxed in r²SCAN too. Last, eight in PBEsol began from the best structure of a nearby charge. That stage, with its finds carried to nearby charges, lowered the first supercell's own state by 0.35 eV at −4.", "An electron that might trap itself beside it wasn't sought.", "Only the nearest neighbours are listed, so longer bonds may be left out.", "Every value leaves out spin–orbit coupling, which in r²SCAN hardly changes the host's gap.", "The host was relaxed with its symmetry kept. On a coarser k-mesh that both codes took, VASP's gap with the supercell's PAW files differs from our DFT code's in HSE06 by +0.000 eV (+0.0%), and in DD-RSH-CAM by −0.006 eV (−0.1%).", "DD-RSH-CAM's share of exact exchange comes from the electronic permittivity in r²SCAN, and wasn't made self-consistent. Fitted to the screening in the random-phase approximation on r²SCAN's bands, its inverse range is 1.55 Å⁻¹.", "The search can still miss a lower structure. In 91 settled defects of a random sample, twelve further random starting structures at each charge that they held lowered the least energy at some Fermi level by over 0.1 eV in 11, in r²SCAN's first supercell. The median of those falls was 0.4 eV (17% of the gap), and the largest 1.9 eV. Counting unstable charges too, 27 of 424 states fell by over 0.1 eV. This record's values include no such further random structures.", "At a charge of −4, the stage with random starts replaced the search's earlier state, for a gain of under 0.5 eV. That earlier state didn't go on to any larger supercell or hybrid, where it could be the lower. ", "To scale any error here, 0.1 eV is 1% of this crystal's gap in HSE06. The tests and other runs of ours that the methods' notes cite mostly used earlier builds of the programs."], "on r²SCAN": ["Aligned by the mean electrostatic potential, HSE06's valence-band top lies 0.89 eV below r²SCAN's, and its conduction-band bottom 0.10 eV above r²SCAN's, whose gap is 8.57 eV with the supercell's settings. Unless it is said below, a deep level stays put while those edges move, so its depth changes by that edge's shift.", "With r²SCAN, VASP also relaxed the states that are stable or nearly so in a larger supercell, of 224 atoms whose images lie 12.5 Å apart, and corrected them likewise. That changed their energies by −0.23 eV at +3, −0.11 eV at +2, −0.09 eV at +1, −0.12 eV at 0, −0.17 eV at −1, −0.24 eV at −2, −0.61 eV at −3 and −0.40 eV at −4. The results include those changes, while the structures and the relaxation that follows a capture are the first cell's. Any other charge takes the change of the nearest one that was repeated. Counting from the valence-band top, the first cell alone gave (+3/+2) at 0.45 eV; (+2/+1) at 2.58 eV; (+1/0) at 4.04 eV; (0/−1) at 5.75 eV; (−1/−2) at 7.82 eV; (−2/−3) at 8.52 eV; (−3/−4) at 8.62 eV. A still larger cell might move (+3/+2), (−2/−3), (−3/−4) and the formation energy by up to as much again, either way.", "At a charge of 0, with two unpaired electrons and 82% of the atoms' spin on one Ru, it has 5 O at 2.00 to 2.29 Å, where Be had 4 O at 1.64 Å, and lies 0.3 Å off the site. At a charge of −1, with three unpaired electrons and 86% of the atoms' spin on one Ru, it has 4 O at 2.06 to 2.09 Å, where Be had 4 O at 1.64 Å. At a charge of +1, with one unpaired electron and 78% of the atoms' spin on one Ru, it has 5 O at 1.92 to 2.26 Å, where Be had 4 O at 1.64 Å, and lies 0.3 Å off the site. At a charge of +2, it has 4 O at 1.84 to 1.99 Å, where Be had 4 O at 1.64 Å. At a charge of −2, with two unpaired electrons and 87% of the atoms' spin on one Ru, it has 4 O at 2.00 to 2.17 Å, where Be had 4 O at 1.64 Å, and lies 0.4 Å off the site, and one O atom has moved 0.7 Å away from the defect's site.", "At a charge of +1 the defect can capture an electron from the conduction-band bottom, which frees 5.56 eV. The atoms then move, by 1.5 amu^½ Å in mass-weighted distance, and give 1.20 eV to phonons, so the emission peaks at 4.35 eV. Of that relaxation, 0.44 eV is the correction for the cell's size, mostly for the ions' polarisation beyond it. The motion and its forces are only those within the cell. By the forces that set off that motion, the phonons' mean energy is 104 meV, and so the Huang–Rhys factor is 12. That makes the band 0.83 eV wide at half its height in the cold, and 0.85 eV at 300 K. The two states' parabolas cross 3.9 eV up, which is the classical barrier to capture without light. Any error in HSE06's gap passes into these energies. Stiff modes rule the phonons' mean energy, so the Huang–Rhys factor is a lower bound. This isn't the light of a transition within Ru's own d or f shells, which wasn't calculated. In our tests of an earlier version of this method in GaN, emission peaks were 0.15 to 0.9 eV too low, or 4 to 26% of its gap.", "Where Ru has a partly filled d or f shell, its levels are less sure, since r²SCAN misplaces such a shell. The search stops at a charge of +3, though the defect may have more electrons to lose. So a level may be missing, and the formation energy too high where the Fermi level is low. Runs beyond it were made, but some didn't settle or moved atoms too far out for this cell. The search stops at a charge of −4, though the defect may have room for more electrons. So a level may be missing, and the formation energy too high where the Fermi level is high.", "O₂ is taken as no richer than at 1000 K and 1 bar, and all else is at 0 K. With the Fermi level less than 0.58 eV above the valence-band top, or less than 0.59 eV below the conduction-band bottom, its energy is below zero, so it would form until it had pushed the Fermi level back.", "The supercell's shape and volume were held, and the strain around this Ru reaches its images, so the formation energies may be too high or too low.", "The size correction reaches 3.7 eV in the first supercell, so the energy at a charge of +3, +2, −3 and −4 is less sure. The level (+3/+2) lies inside r²SCAN's own valence band, and would leave the gap if it moved with that edge to HSE06's. By this method, the last hole at a charge of +3 is bound hardly more deeply, if at all, than one that traps itself in the perfect crystal, which gains 0.62 eV with its self-interaction avoided. So it may belong or pass to the host, and that charge may not be stable. Its structure at a charge of +3, −3 and −4 isn't described here, and may differ by bonds that are broken or made. HSE06 often makes so wide a gap too narrow, by a few tenths of an eV or, in the widest, by over 2 eV, so levels may lie further from one edge or both than is given, and one just inside the true gap may be missed. The edges' error also passes into the formation energies of charged states, and of those with a shallow or localised carrier.", "The chemical potentials rest on energies at 0 K in r²SCAN, by our DFT code, of the elements, the host and any competing phases, each relaxed within its symmetry and searched for lower magnetic states in small cells. Those phases were picked from lists of known and predicted crystals by earlier calculations and learned potentials' estimates, so one may have been missed. Unmeasured cells that seem to be only the host with a little of the guest weren't counted."], "on HSE06": ["Our DFT code then relaxed the perfect cell and nine of the defect's structures in HSE06, on the same lattice. The perfect cell's atoms hardly moved. The valence-band top and the gap of 9.56 eV are HSE06's by our DFT code for the crystal's own cell, whose atoms were relaxed likewise, but on a k-mesh and with its symmetry kept. That hardly changed the gap.", "At each structure's end our DFT code searched for a lower electronic state, with the net spin free. The atoms were held in that search, so it can miss a state that is lower only once they have moved. For the states that count it found none more than 0.03 eV lower.", "At a charge of +2 the defect was also relaxed from the structure and spin that it has in DD-RSH-CAM, which gave no clearly lower state that it holds tightly.", "With r²SCAN, VASP also relaxed the states that are stable or nearly so in a larger supercell, of 224 atoms whose images lie 12.5 Å apart, and corrected them likewise. That changed their energies by −0.23 eV at +3, −0.11 eV at +2, −0.09 eV at +1, −0.12 eV at 0, −0.17 eV at −1, −0.24 eV at −2, −0.61 eV at −3 and −0.40 eV at −4. HSE06 wasn't run in that cell, and its energies at those charges are given the same changes. A still larger cell might move a level by up to as much again, either way. Any other charge takes the change of the nearest one that was repeated.", "As the Fermi level rises through the gap, the defect's charge goes from +3 to +2, then +1, then 0, then −1, then −2, then −3, then −4. (+3/+2) lies 0.22 eV above the valence-band top and 9.35 eV below the conduction-band bottom. (+2/+1) lies 2.38 eV above the valence-band top and 7.18 eV below the conduction-band bottom. (+1/0) lies 3.77 eV above the valence-band top and 5.79 eV below the conduction-band bottom. (0/−1) lies 5.58 eV above the valence-band top and 3.99 eV below the conduction-band bottom. (−1/−2) lies 7.72 eV above the valence-band top and 1.85 eV below the conduction-band bottom. (−2/−3) lies 8.01 eV above the valence-band top and 1.56 eV below the conduction-band bottom. (−3/−4) lies 8.70 eV above the valence-band top and 0.87 eV below the conduction-band bottom.", "Counting from the valence-band top, the study from r²SCAN's energies, in the same gap, has (+3/+2) at 0.57 eV; (+2/+1) at 2.60 eV; (+1/0) at 4.01 eV; (0/−1) at 5.71 eV; (−1/−2) at 7.75 eV; (−2/−3) at 8.15 eV; (−3/−4) at 8.84 eV.", "At a charge of 0, with two unpaired electrons and 74% of the atoms' spin on one Ru, it has 5 O at 2.00 to 2.26 Å, where Be had 4 O at 1.64 Å, and lies 0.3 Å off the site. At a charge of +1, with one unpaired electron and 71% of the atoms' spin on one Ru, it has 5 O at 1.91 to 2.23 Å, where Be had 4 O at 1.64 Å, and lies 0.3 Å off the site. At a charge of −1, with three unpaired electrons and 76% of the atoms' spin on one Ru, it has 4 O at 2.07 Å, where Be had 4 O at 1.64 Å. At a charge of +2, it has 5 O at 1.83 to 2.19 Å, where Be had 4 O at 1.64 Å, and lies 0.3 Å off the site.", "The defect's own relaxation in HSE06 gained 0.07 eV at +3, 0.05 eV at +2, 0.02 eV at +1, 0.00 eV at 0, 0.00 eV at −1, 0.01 eV at −2, 0.03 eV at −3 and 0.03 eV at −4.", "At a charge of −1 the defect can capture a hole from the valence-band top, which frees 5.58 eV. The atoms then move, by 3.6 amu^½ Å in mass-weighted distance, and give 1.49 eV to phonons, so the emission peaks at 4.08 eV. Of that relaxation, 0.43 eV is the correction for the cell's size, mostly for the ions' polarisation beyond it. The motion and its forces are only those within the cell. By the forces that set off that motion, the phonons' mean energy is 82 meV, and so the Huang–Rhys factor is 18. That makes the band 0.83 eV wide at half its height in the cold, and 0.86 eV at 300 K. The two states' parabolas cross 2.8 eV up, which is the classical barrier to capture without light. Any error in HSE06's gap passes into these energies. Stiff modes rule the phonons' mean energy, so the Huang–Rhys factor is a lower bound. This isn't the light of a transition within Ru's own d or f shells, which wasn't calculated. This hybrid's light, as it's calculated here, wasn't checked against measurement.", "Where Ru has a partly filled d or f shell, its levels are less sure, since its starting structures and spins come from semilocal functionals, and a hybrid too can misplace such a shell. That near the valence-band top, and at so high a charge, (+3/+2) may not lie in the gap at all, given the error of the correction for the cell's size. The search stops at a charge of +3, though the defect may have more electrons to lose. So a level may be missing where the Fermi level is low. Runs beyond it were made, but some didn't settle or moved atoms too far out for this cell. The search stops at a charge of −4, though the defect may have room for more electrons. So a level may be missing where the Fermi level is high.", "In the study in r²SCAN, the last hole at a charge of +3 is bound hardly more deeply, if at all, than one that traps itself in the perfect crystal, which gains 0.62 eV with its self-interaction avoided. So it may belong or pass to the host, and that charge may not be stable. HSE06 often makes so wide a gap too narrow, by a few tenths of an eV or, in the widest, by over 2 eV, so levels may lie further from one edge or both than is given, and one just inside the true gap may be missed."], "on DD-RSH-CAM": ["Our DFT code then relaxed the perfect cell and nine of the defect's structures in DD-RSH-CAM, on the same lattice. The perfect cell's atoms hardly moved. The valence-band top and the gap of 11.66 eV are DD-RSH-CAM's by our DFT code for the crystal's own cell, whose atoms were relaxed likewise, but on a k-mesh and with its symmetry kept. That narrowed the gap by 0.01 eV. DD-RSH-CAM's share of exact exchange falls from 100% at short range to 34% at long range, which is the inverse of the crystal's electronic permittivity, and is half way between at 0.3 Å.", "At each structure's end our DFT code searched for a lower electronic state, with the net spin free. The atoms were held in that search, so it can miss a state that is lower only once they have moved. For the states that count it found none more than 0.03 eV lower.", "At a charge of +2 the defect was also relaxed from the structure and spin that it has in HSE06, which gave no clearly lower state that it holds tightly.", "With r²SCAN, VASP also relaxed the states that are stable or nearly so in a larger supercell, of 224 atoms whose images lie 12.5 Å apart, and corrected them likewise. That changed their energies by −0.23 eV at +3, −0.11 eV at +2, −0.09 eV at +1, −0.12 eV at 0, −0.17 eV at −1, −0.24 eV at −2, −0.61 eV at −3 and −0.40 eV at −4. DD-RSH-CAM wasn't run in that cell, and its energies at those charges are given the same changes. A still larger cell might move a level by up to as much again, either way. Any other charge takes the change of the nearest one that was repeated.", "As the Fermi level rises through the gap, the defect's charge goes from +3 to +2, then +1, then 0, then −1, then −2, then −3, then −4. (+3/+2) lies 1.27 eV above the valence-band top and 10.40 eV below the conduction-band bottom. (+2/+1) lies 3.53 eV above the valence-band top and 8.13 eV below the conduction-band bottom. (+1/0) lies 4.98 eV above the valence-band top and 6.69 eV below the conduction-band bottom. (0/−1) lies 6.81 eV above the valence-band top and 4.86 eV below the conduction-band bottom. (−1/−2) lies 9.56 eV above the valence-band top and 2.11 eV below the conduction-band bottom. (−2/−3) lies 9.75 eV above the valence-band top and 1.91 eV below the conduction-band bottom. (−3/−4) lies 10.22 eV above the valence-band top and 1.44 eV below the conduction-band bottom.", "Counting from the valence-band top, the study from r²SCAN's energies, in HSE06's gap of 9.6 eV, has (+3/+2) at 0.57 eV; (+2/+1) at 2.60 eV; (+1/0) at 4.01 eV; (0/−1) at 5.71 eV; (−1/−2) at 7.75 eV; (−2/−3) at 8.15 eV; (−3/−4) at 8.84 eV. That puts (+3/+2) 8.99 eV, (+2/+1) 6.96 eV, (+1/0) 5.56 eV, (0/−1) 3.86 eV, (−1/−2) 1.82 eV, (−2/−3) 1.42 eV and (−3/−4) 0.73 eV below HSE06's conduction-band bottom.", "At a charge of +1, with one unpaired electron and 74% of the atoms' spin on one Ru, it has 5 O at 1.90 to 2.19 Å, where Be had 4 O at 1.64 Å, and lies 0.3 Å off the site. At a charge of −1, with three unpaired electrons and 79% of the atoms' spin on one Ru, it has 4 O at 2.08 Å, where Be had 4 O at 1.64 Å. At a charge of +2, it has 5 O at 1.82 to 2.12 Å, where Be had 4 O at 1.64 Å, and lies 0.3 Å off the site.", "The defect's own relaxation in DD-RSH-CAM gained 0.19 eV at +3, 0.14 eV at +2, 0.06 eV at +1, 0.02 eV at 0, 0.01 eV at −1, 0.02 eV at −2, 0.05 eV at −3 and 0.10 eV at −4.", "At a charge of +1 the defect can capture an electron from the conduction-band bottom, which frees 6.69 eV. The atoms then move, by 1.6 amu^½ Å in mass-weighted distance, and give 1.37 eV to phonons, so the emission peaks at 5.31 eV. Of that relaxation, 0.44 eV is the correction for the cell's size, mostly for the ions' polarisation beyond it. The motion and its forces are only those within the cell. By the forces that set off that motion, the phonons' mean energy is 107 meV, and so the Huang–Rhys factor is 13. That makes the band 0.90 eV wide at half its height in the cold, and 0.92 eV at 300 K. The two states' parabolas cross 5.1 eV up, which is the classical barrier to capture without light. Any error in DD-RSH-CAM's gap passes into these energies. Stiff modes rule the phonons' mean energy, so the Huang–Rhys factor is a lower bound. This isn't the light of a transition within Ru's own d or f shells, which wasn't calculated. This hybrid's light, as it's calculated here, wasn't checked against measurement.", "Where Ru has a partly filled d or f shell, its levels are less sure, since its starting structures and spins come from semilocal functionals, and a hybrid too can misplace such a shell. The search stops at a charge of +3, though the defect may have more electrons to lose. So a level may be missing where the Fermi level is low. Runs beyond it were made, but some didn't settle or moved atoms too far out for this cell. The search stops at a charge of −4, though the defect may have room for more electrons. So a level may be missing where the Fermi level is high.", "The charge −2 is stable by only 0.09 eV, which is within this method's error, so it may not be stable at all. In the study in r²SCAN, the last hole at a charge of +3 is bound hardly more deeply, if at all, than one that traps itself in the perfect crystal, which gains 0.62 eV with its self-interaction avoided. So it may belong or pass to the host, and that charge may not be stable. In our tests on oxides of Zn, Cd or main-group metals, DD-RSH-CAM's gap was usually wider than the measured one, in nine of them by 0.7 eV on average. So this gap may be too wide, and levels may lie nearer one edge or both than is given."]}, "run_times": ["HSE06 single point, with a search for lower states, in our DFT code, 2 runs (104 atoms): 123 to 1,012 s each on 8 vCPUs (AMD EPYC).", "HSE06 relaxation, with a search for lower states, in our DFT code, 10 runs (104 atoms): 61 to 3,038 s each on 8 vCPUs (AMD EPYC, Intel Xeon).", "HSE06 band edges of the host in our DFT code, 2 runs (4 atoms): 5 to 6 s each on 16 vCPUs (AMD EPYC).", "HSE06 relaxation of the host's own cell in our DFT code (4 atoms): 7 s on 8 vCPUs (AMD EPYC).", "DD-RSH-CAM single point, with a search for lower states, in our DFT code, 2 runs (104 atoms): 230 to 755 s each on 8 vCPUs (AMD EPYC, Intel Xeon).", "DD-RSH-CAM relaxation, with a search for lower states, in our DFT code, 10 runs (104 atoms): 119 to 3,612 s each on 8 vCPUs (AMD EPYC, Intel Xeon).", "DD-RSH-CAM band edges of the host in our DFT code (4 atoms): 6 s on 16 vCPUs (AMD EPYC).", "DD-RSH-CAM relaxation of the host's own cell in our DFT code (4 atoms): 14 s on 8 vCPUs (AMD EPYC).", "DD-RSH-CAM band edges of the host in our DFT code (4 atoms): 28 s on 8 vCPUs (Intel Xeon).", "HSE06 single point of a reference in our DFT code, 2 runs (2 atoms): 10 to 45 s each on 8 vCPUs (AMD EPYC).", "r²SCAN single point, with a search for lower states, in our DFT code, 9 runs (104 atoms): 66 to 311 s each on 8 vCPUs (Intel Xeon).", "r²SCAN single point of a reference in our DFT code, 2 runs (2 atoms): 3 to 10 s each on 8 vCPUs (AMD EPYC).", "G₀W₀ of the host in our DFT code (4 atoms): 12 s on 16 vCPUs (Intel Xeon).", "G₀W₀ of a doped supercell in our DFT code, 2 runs (104 atoms): 72 to 83 s each on 16 vCPUs (Intel Xeon)."]}